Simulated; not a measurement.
{"formula": "Sr2MgWN4", "space_group": "Pmmn", "property": "elastic stiffness", "method": {"name": "r²SCAN, from the stresses under strains of about 1% with the atoms relaxed, at 0 K", "program": "dft", "known_error": "In our tests of r²SCAN on semiconductors and insulators without moments, the bulk modulus was typically 6% from the measured one (167 crystals), and the shear modulus 4%, mostly too high (57)."}, "notes": ["The constants are the independent ones, in Voigt's notation, with x along a and y in the plane of a and b.", "The values leave out spin–orbit coupling.", "The remaining notes are on the crystal's structure and ground state.", "The gap in r²SCAN is typically 20 to 30% too narrow, by our tests."], "values": {"bulk_modulus_GPa": null, "shear_modulus_GPa": null, "young_modulus_GPa": null, "poisson_ratio": null, "elastically_stable": false, "elastic_constants_GPa": {"C11": 189, "C12": 44.1, "C13": 45.8, "C22": 169, "C23": 76.3, "C33": 188, "C44": -31.9, "C55": 30.7, "C66": 58.7}, "density_g_per_cm3": 5.61}, "structure": {"origin_choice": 2, "cell": {"a": 5.935, "b": 7.112, "c": 6.16}, "sites": [["Sr", "4e", 0.25, 0.0019, 0.238], ["Mg", "2a", 0.25, 0.25, 0.7872], ["W", "2b", 0.25, 0.75, 0.7982], ["N", "4e", 0.25, 0.5219, 0.6443], ["N", "4f", 0.5047, 0.25, 0.0143]], "relaxed_in": "r²SCAN", "starting_structure": "a calculated one from the Alexandria database"}, "ground_state": {"method": "r²SCAN", "program": "dft", "energy_above_hull_meV_per_atom": 40, "magnetic_order": "none"}, "notes_on_the_results": {"notes": ["The crystal is mechanically unstable, and has no moduli: the strain ε₄ lowers its energy.", "The remaining notes are on the crystal's structure and ground state.", "The crystal's relaxation began in space group Pmn2_1 with 16 atoms in the primitive cell, and ended within 0.03 Å of the higher symmetry of space group Pmmn."]}, "run_times": {"this_property": ["r²SCAN relaxation in a fixed cell for the elastic constants, 7 runs (16 atoms, 72 k-points): from 10 s (1 step) to 23 s (6 steps) on 16 vCPUs (AMD EPYC), summing to 2.1 min."]}}